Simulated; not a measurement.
{"formula": "C14H12InN5O8", "space_group": "Aea2", "property": "vacancy", "of": {"defect": "O vacancy", "charge": 0}, "method": {"name": "r²SCAN+rVV10 supercell, relaxed in a fixed cell", "program": "dft", "known_error": "In 25 pure metals the vacancy's energy was 0.3 eV from the measured one on average and up to 1.1 eV off, and O's in twelve oxides 0.8 eV and up to 1.9; no alloy or metallic compound was checked, and of magnetic compounds only two oxides, whose O vacancies were 0.3 and 0.9 eV too high."}, "notes": ["Only the neutral defect was calculated, though in a crystal with a gap a charged one may cost less.", "An element's sites are numbered in the order in which the structure lists them.", "The remaining notes are on the crystal's structure and ground state.", "The gap in r²SCAN+rVV10 is typically 20 to 30% too narrow, by our tests."], "caution": "Some of these results are doubtful; see the notes after them.", "values": {"formation_energy_with_its_atom_put_in_its_element_eV": null, "element_as": null, "change_of_net_moment_muB": null}, "structure": {"cell": {"a": 10.732, "b": 12.05, "c": 12.915}, "sites": [["In", "4a", 0, 0, -0.0035], ["C", "8b", 0.0238, 0.1717, 0.1739], ["C", "8b", 0.0513, 0.2217, 0.2681], ["C", "8b", 0.0792, 0.2881, 0.603], ["C", "8b", 0.097, 0.4433, 0.0382], ["C", "8b", 0.15, 0.1788, 0.3237], ["C", "8b", 0.1781, 0.0352, 0.8361], ["C", "8b", 0.2121, 0.0873, 0.2821], ["O", "8b", 0.1057, 0.3489, 0.525], ["O", "8b", 0.1294, 0.1987, 0.6243], ["O", "8b", 0.1275, 0.4515, 0.3015], ["O", "8b", 0.145, 0.0864, 0.9191], ["N", "4a", 0, 0, 0.6007], ["N", "8b", 0.0875, 0.0837, 0.1406], ["N", "8b", 0.1795, 0.0395, 0.1931], ["H", "8b", -0.0019, 0.2918, 0.2956], ["H", "8b", 0.0432, 0.0579, 0.6466], ["H", "8b", 0.0516, 0.3871, 0.984], ["H", "8b", 0.1506, 0.0064, 0.4977], ["H", "8b", 0.1586, 0.3984, 0.0902], ["H", "8b", 0.1784, 0.2142, 0.3972]], "relaxed_in": "r²SCAN+rVV10", "starting_structure": "a measured one from the Crystallography Open Database"}, "ground_state": {"method": "r²SCAN+rVV10", "program": "dft", "energy_above_hull_meV_per_atom": 241, "magnetic_order": "none"}, "notes_on_the_results": {"notes": ["Its energy isn't settled. Of the 33 atoms over 5.1 Å away, it moves 9 by more than the 0.5 Å that is allowed. The largest such move is H's 1.52 Å, so the supercell may be too small for it, or the crystal unstable. In a supercell of 80 atoms that repeats every 8.8 Å, the calculation gave 4.16 eV for the vacancy on O1, against O₂ molecules. A lone vacancy's energy in this crystal may be very different, so nothing here counts as a value. A learned potential (PET-OMat) gave DFT its first guess.", "The remaining notes are on the crystal's structure and ground state.", "The crystal's relaxation moved far from the starting structure.", "Its cell's a ends 17% shorter than in the measured structure from which it began. The calculation leaves out thermal and zero-point expansion."]}, "run_times": {"this_property": ["The learned potential PET-OMat, relaxations of a supercell with a vacancy (79 atoms, 4 defect positions): 7.6 min on 16 vCPUs (AMD EPYC).", "r²SCAN+rVV10 relaxation in a fixed cell, 13 runs (8 k-points): from 36 s (79 atoms, 13 steps) to 79 s (79 atoms, 26 steps) on 16 vCPUs (AMD EPYC), summing to 11 min.", "r²SCAN+rVV10 single point, 32 runs: from 11 s (79 atoms, 8 k-points) to 36 s (79 atoms, 8 k-points, spin-polarised) on 16 vCPUs, summing to 12 min.", "Together these used 8.1 vCPU-hours.", "Its runs, timed or not, include those on the perfect crystal, but not any shared ones behind its element's energy."]}}